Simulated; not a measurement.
{"material": "Mo₅Si₃ on AlSb(110)", "family": "metallic compounds on III–V and II–VI semiconductors", "design": {"semiconductor": "AlSb", "face": "(110)", "contact": "Mo5Si3"}, "name": "Mo₅Si₃ on AlSb(110)", "semiconductor": "AlSb", "semiconductor_face": "(110)", "contact": "Mo5Si3", "contact_structure": "relaxed from COD 1537674", "contact_space_group": "I4/mcm", "spin": "none, so any magnetic order is left out", "terminating_element": null, "segregated_element": null, "method": "Periodic cells of alternating semiconductor and contact, each with two interfaces and its own orientation of the contact, which takes the strain. The learned potential PET-MAD chose each cell's endings and arrangement. Our DFT code then relaxed all but the semiconductor's middle in r²SCAN (PAW, 480 eV). A barrier joins r²SCAN's Fermi level to the bulk's HSE06 band edges through the electrostatic potential in that middle, with spin–orbit coupling in the valence edge. It and the interface energy are means of the cell's two interfaces. The interface energy is against the bulk semiconductor and the strained contact, whose strain energy is the learned potential's, at the chemical potentials given, which are in the middle of any range that is left free, and against the pure element for any added atoms. That with no reservoir has each cell at the potentials that favour it least, of those that the two crystals allow. A relaxation has settled once its forces are under 0.12 eV/Å and the next step promises under 0.03 eV, or once they are under 0.35 eV/Å and two steps have gained under 0.03 eV.", "check_against_measurements": {"summary": "This method failed its comparison with measurements on such contacts. Against 47 published barriers of cleanly laid contacts on III–V crystals, nearly all pure metals and two on an antimony-covered face, it was 0.30 eV off (root mean square), and 0.19 eV too low on average. The difference between two contacts on one crystal was 0.22 eV off, which is worse than the 0.17 eV of predicting none, though the difference between two semiconductors under one metal did beat that. These compounds, the ordered alloys and interface energies are unchecked. So these values are this method's, and aren't known to be a real contact's.", "properties": {}}, "notes": ["every interface is clean and at 0 K; the search lets the outer 3 to 4 Å of each crystal mix, which for a reactive metal can take up most or all of the contact, as that may be only 11 Å thick", "the search is short and can miss the lowest arrangement, and the barriers have no image lowering or band bending", "the k-mesh is shifted to leave out the zone's centre, so states at a band's very edge aren't sampled; a negative barrier means that the Fermi level lies in the band, and its size is rough", "VASP supplied the band edges' small steps from the k-mesh to the true extrema, and the spin–orbit shift"], "electron_barrier_eV": 0.94, "hole_barrier_eV": 0.63, "hse06_band_gap_eV": 1.57, "interface_energy_J_per_m2": 1.41, "interface_energy_with_no_reservoir_J_per_m2": 1.49, "values_are": "means over the cells", "cells_without_a_result": 0, "barrier_standard_error_eV": 0.13, "barrier_standard_error_is": "from the difference between a cell's two interfaces", "chemical_potentials_against_the_elements_eV": {"Al": -0.27, "Sb": -0.27, "Mo": -0.32, "Si": -0.53}, "cells": [{"contact_face": "(101)", "contact_strains_percent": [5.7, -2.0], "area_angstrom2": 108.0, "formula": "Al57Mo60Sb56Si36", "electron_barrier_eV": 0.9, "hole_barrier_eV": 0.67, "interface_energy_J_per_m2": 1.27, "rough_electron_barriers_at_the_semiconductors_upper_and_lower_faces_from_the_field_in_its_middle_eV": [0.83, 0.97], "k_mesh": [4, 2, 1], "largest_force_eV_per_angstrom": 0.081, "relaxation_settled": true, "thickest_mixed_layer_angstrom": 0.0, "contact_atoms": 96, "contact_atoms_over_3.6_angstrom_from_the_semiconductors": 60, "structure_from_the_learned_potential": {"lattice_angstrom": [[4.37, 6.18, 0.0], [-13.11, 6.18, 0.0], [-3.928, 2.694, 43.631]], "species": ["Si", "Si", "Mo", "Mo", "Si", "Si", "Mo", "Mo", "Mo", "Mo", "Si", "Si", "Mo", "Mo", "Mo", "Mo", "Si", "Si", "Mo", "Mo", "Mo", "Mo", "Si", "Mo", "Si", "Si", "Si", "Mo", "Mo", "Mo", "Al", "Al", "Al", "Sb", "Al", "Sb", "Sb", "Sb", "Sb", "Sb", "Sb", "Al", "Al", "Sb", "Al", "Al", "Al", "Sb", "Al", "Sb", "Al", "Al", "Sb", "Sb", "Sb", "Al", "Sb", "Sb", "Al", "Al", "Sb", "Al", "Al", "Al", "Al", "Al", "Sb", "Sb", "Sb", "Sb", "Al", "Al", "Al", "Al", "Sb", "Sb", "Sb", "Sb", "Al", "Al", "Al", "Al", "Sb", "Sb", "Sb", "Sb", "Al", "Al", "Al", "Al", "Sb", "Sb", "Sb", "Sb", "Al", "Al", "Al", "Al", "Sb", "Sb", "Sb", "Sb", "Al", "Al", "Al", "Al", "Sb", "Sb", "Sb", "Sb", "Sb", "Al", "Al", "Sb", "Al", "Sb", "Al", "Sb", "Sb", "Al", "Al", "Sb", "Al", "Sb", "Sb", "Al", "Al", "Al", "Sb", "Sb", "Al", "Sb", "Al", "Sb", "Sb", "Sb", "Sb", "Al", "Sb", "Al", "Al", "Al", "Al", "Mo", "Mo", "Mo", "Mo", "Si", "Mo", "Si", "Si", "Si", "Mo", "Mo", "Mo", "Si", "Si", "Mo", "Mo", "Mo", "Mo", "Si", "Si", "Mo", "Mo", "Mo", "Si", "Mo", "Si", "Mo", "Mo", "Si", "Si", "Mo", "Mo", "Mo", "Mo", "Si", "Si", "Mo", "Mo", "Mo", "Mo", "Si", "Si", "Mo", "Mo", "Si", "Si", "Mo", "Mo", "Mo", "Mo", "Si", "Si", "Mo", "Mo", "Si", "Si", "Mo", "Mo", "Mo", "Mo", "Si", "Si", "Mo", "Mo", "Mo", "Mo"], "cartesian_positions_angstrom": [[-0.171, 1.994, -18.91], [-6.748, 5.077, -18.903], [-2.319, 8.721, -18.777], [-8.902, 11.804, -18.709], [-3.963, 2.606, -18.617], [-10.577, 5.681, -18.589], [-5.104, 7.222, -18.562], [1.497, 4.09, -18.53], [-1.67, 4.002, -18.53], [-8.259, 7.07, -18.496], [-2.698, 6.259, -18.187], [-9.249, 9.352, -18.022], [-4.505, 10.129, -17.884], [2.092, 7.072, -17.845], [-4.586, 4.63, -17.194], [-11.12, 7.729, -17.111], [0.169, 5.466, -16.984], [-6.528, 8.451, -16.87], [-0.762, 7.75, -16.645], [-7.417, 10.79, -16.608], [-6.815, 5.977, -16.376], [-0.276, 2.984, -16.371], [-6.799, 3.478, -16.349], [-3.953, 7.62, -16.357], [-9.562, 5.875, -16.338], [-2.882, 2.938, -16.341], [-0.261, 0.439, -16.243], [2.543, 4.573, -16.13], [-2.073, 5.296, -15.878], [-8.8, 8.208, -15.729], [1.468, 6.882, -15.084], [-5.157, 9.68, -15.08], [-11.204, 8.59, -14.567], [-4.485, 5.668, -14.504], [-2.154, 7.689, -14.461], [0.155, 4.554, -14.129], [-8.572, 10.467, -14.103], [-8.22, 5.664, -14.055], [-2.161, 1.414, -12.361], [-6.413, 8.246, -12.116], [-11.017, 7.688, -12.001], [-8.751, 12.19, -11.987], [-4.506, 6.408, -11.877], [-2.107, 7.615, -11.842], [0.089, 6.073, -11.827], [-8.552, 6.686, -11.678], [-2.225, 2.985, -10.049], [-4.353, 4.622, -9.903], [-6.547, 3.162, -9.806], [-8.658, 4.783, -9.789], [2.151, 3.038, -9.803], [-6.473, 9.407, -9.78], [-8.774, 10.767, -9.752], [-0.042, 4.505, -9.734], [-2.231, 1.56, -7.73], [-4.348, 6.156, -7.669], [-2.191, 7.736, -7.66], [-6.486, 7.769, -7.656], [-0.029, 6.174, -7.635], [4.325, 6.2, -7.628], [-10.927, 7.687, -7.625], [-8.68, 6.245, -7.581], [-6.555, 9.27, -5.463], [-6.555, 3.09, -5.463], [-10.925, 9.27, -5.463], [-2.185, 3.09, -5.463], [-8.74, 4.635, -5.463], [-4.37, 4.635, -5.463], [-8.74, 10.816, -5.463], [0.0, 4.635, -5.463], [-8.74, 6.18, -3.278], [-4.37, 6.18, -3.278], [0.0, 0.0, -3.278], [0.0, 6.18, -3.278], [-6.555, 7.725, -3.278], [-2.185, 7.725, -3.278], [-10.925, 7.725, -3.278], [-2.185, 1.545, -3.278], [-6.555, 9.27, -1.092], [-6.555, 3.09, -1.092], [-10.925, 9.27, -1.092], [-2.185, 3.09, -1.092], [-8.74, 4.635, -1.092], [-4.37, 4.635, -1.092], [-8.74, 10.816, -1.092], [0.0, 4.635, -1.092], [-8.74, 6.18, 1.092], [-4.37, 6.18, 1.092], [0.0, 0.0, 1.092], [0.0, 6.18, 1.092], [-6.555, 7.725, 1.092], [-2.185, 7.725, 1.092], [-10.925, 7.725, 1.092], [-2.185, 1.545, 1.092], [-6.555, 9.27, 3.278], [-6.555, 3.09, 3.278], [2.185, 3.09, 3.278], [-2.185, 3.09, 3.278], [-8.74, 4.635, 3.278], [-4.37, 4.635, 3.278], [-8.74, 10.816, 3.278], [0.0, 4.635, 3.278], [-8.74, 6.18, 5.463], [-4.37, 6.18, 5.463], [0.0, 0.0, 5.463], [0.0, 6.18, 5.463], [-6.555, 7.725, 5.463], [-2.185, 7.725, 5.463], [-10.925, 7.725, 5.463], [-2.185, 1.545, 5.463], [-4.392, 4.602, 7.626], [-2.222, 9.277, 7.612], [-2.16, 3.106, 7.618], [-8.773, 4.62, 7.644], [-10.885, 9.284, 7.636], [0.028, 4.636, 7.657], [-6.604, 9.274, 7.651], [-8.729, 10.875, 7.73], [-2.264, 7.649, 9.728], [-4.489, 6.182, 9.756], [0.006, 6.275, 9.765], [-2.123, 1.527, 9.772], [-8.759, 6.119, 9.843], [-10.859, 7.748, 9.837], [-6.645, 7.728, 9.866], [-13.028, 6.183, 10.007], [-2.179, 3.285, 11.733], [2.26, 3.374, 11.788], [-4.54, 4.56, 11.863], [0.037, 4.788, 11.954], [-2.233, 9.062, 11.958], [-8.757, 4.464, 11.986], [-6.64, 9.24, 12.075], [-8.646, 11.019, 12.39], [-2.543, 7.038, 13.843], [-11.14, 8.413, 14.18], [-2.395, 2.496, 14.219], [-8.922, 5.556, 14.389], [-6.554, 7.668, 14.393], [-4.802, 5.338, 14.412], [0.232, 4.509, 14.663], [-12.488, 6.155, 15.043], [-6.078, 3.142, 15.225], [-2.225, 4.818, 15.743], [-8.924, 7.759, 15.874], [-0.421, 2.302, 16.146], [-6.963, 5.489, 16.216], [-4.183, 9.624, 16.275], [-4.134, 7.118, 16.304], [2.389, 6.416, 16.304], [-8.094, 10.111, 16.34], [-1.447, 7.095, 16.405], [2.401, 3.886, 16.404], [-3.609, 2.239, 16.627], [-10.206, 5.314, 16.639], [-4.441, 4.577, 16.934], [-11.162, 7.586, 17.008], [-6.38, 8.42, 17.159], [0.166, 5.316, 17.195], [-8.687, 12.148, 17.852], [-2.108, 9.109, 17.879], [-1.736, 3.688, 18.054], [-8.253, 6.791, 18.156], [-2.724, 5.975, 18.504], [-9.299, 9.046, 18.54], [-5.869, 5.845, 18.526], [-7.004, 10.438, 18.602], [0.625, 2.768, 18.559], [-0.42, 7.376, 18.626], [-2.089, 1.238, 18.729], [-8.639, 4.329, 18.728], [-4.232, 7.966, 18.882], [2.319, 4.876, 18.939], [-3.99, 3.633, 19.349], [-10.565, 6.711, 19.38], [-0.008, 5.273, 20.017], [-6.559, 8.352, 20.009], [0.166, 0.931, 20.344], [-6.356, 4.038, 20.352], [-8.528, 10.784, 20.661], [-1.952, 7.698, 20.668], [1.792, 3.072, 20.726], [-4.727, 6.179, 20.714], [0.711, 7.687, 20.766], [-5.85, 10.764, 20.751], [-1.302, 2.93, 20.841], [-7.838, 6.035, 20.817], [-2.339, 5.17, 21.087], [-8.905, 8.262, 21.097], [2.458, 5.958, 21.496], [-4.073, 9.059, 21.478], [-4.245, 3.6, 22.148], [-10.816, 6.683, 22.138], [0.545, 4.388, 22.564], [-5.985, 7.484, 22.537], [-0.492, 6.625, 22.815], [-7.054, 9.712, 22.795], [-2.507, 1.867, 22.892], [-9.034, 4.986, 22.858], [-3.588, 6.488, 22.912], [-10.176, 9.569, 22.908], [-6.368, 4.957, 22.969], [0.158, 1.865, 22.984], [-1.954, 8.625, 23.302], [-8.537, 11.72, 23.275], [-1.791, 4.288, 23.637], [-8.329, 7.401, 23.625], [2.194, 5.916, 24.316], [-4.318, 9.044, 24.25]]}, "structure_relaxed_in_r2scan": {"lattice_angstrom": [[4.37, 6.18, 0.0], [-13.11, 6.18, 0.0], [-3.953, 2.708, 43.654]], "species": ["Si", "Si", "Mo", "Mo", "Si", "Si", "Mo", "Mo", "Mo", "Mo", "Si", "Si", "Mo", "Mo", "Mo", "Mo", "Si", "Si", "Mo", "Mo", "Mo", "Mo", "Si", "Mo", "Si", "Si", "Si", "Mo", "Mo", "Mo", "Al", "Al", "Al", "Sb", "Al", "Sb", "Sb", "Sb", "Sb", "Sb", "Sb", "Al", "Al", "Sb", "Al", "Al", "Al", "Sb", "Al", "Sb", "Al", "Al", "Sb", "Sb", "Sb", "Al", "Sb", "Sb", "Al", "Al", "Sb", "Al", "Al", "Al", "Al", "Al", "Sb", "Sb", "Sb", "Sb", "Al", "Al", "Al", "Al", "Sb", "Sb", "Sb", "Sb", "Al", "Al", "Al", "Al", "Sb", "Sb", "Sb", "Sb", "Al", "Al", "Al", "Al", "Sb", "Sb", "Sb", "Sb", "Al", "Al", "Al", "Al", "Sb", "Sb", "Sb", "Sb", "Al", "Al", "Al", "Al", "Sb", "Sb", "Sb", "Sb", "Sb", "Al", "Al", "Sb", "Al", "Sb", "Al", "Sb", "Sb", "Al", "Al", "Sb", "Al", "Sb", "Sb", "Al", "Al", "Al", "Sb", "Sb", "Al", "Sb", "Al", "Sb", "Sb", "Sb", "Sb", "Al", "Sb", "Al", "Al", "Al", "Al", "Mo", "Mo", "Mo", "Mo", "Si", "Mo", "Si", "Si", "Si", "Mo", "Mo", "Mo", "Si", "Si", "Mo", "Mo", "Mo", "Mo", "Si", "Si", "Mo", "Mo", "Mo", "Si", "Mo", "Si", "Mo", "Mo", "Si", "Si", "Mo", "Mo", "Mo", "Mo", "Si", "Si", "Mo", "Mo", "Mo", "Mo", "Si", "Si", "Mo", "Mo", "Si", "Si", "Mo", "Mo", "Mo", "Mo", "Si", "Si", "Mo", "Mo", "Si", "Si", "Mo", "Mo", "Mo", "Mo", "Si", "Si", "Mo", "Mo", "Mo", "Mo"], "cartesian_positions_angstrom": [[-0.136, 2.015, -18.899], [-6.71, 5.097, -18.937], [-2.321, 8.746, -18.798], [-8.892, 11.833, -18.738], [-3.952, 2.605, -18.629], [-10.561, 5.679, -18.617], [-5.081, 7.238, -18.55], [1.518, 4.082, -18.504], [-1.686, 3.979, -18.541], [-8.265, 7.07, -18.546], [-2.71, 6.268, -18.214], [-9.23, 9.362, -18.056], [-4.476, 10.137, -17.939], [2.097, 7.054, -17.961], [-4.586, 4.625, -17.235], [-11.149, 7.708, -17.118], [0.177, 5.445, -16.965], [-6.537, 8.434, -16.861], [-0.751, 7.732, -16.678], [-7.383, 10.78, -16.625], [-6.842, 5.927, -16.403], [-0.324, 2.93, -16.334], [-6.796, 3.46, -16.301], [-3.987, 7.628, -16.364], [-9.543, 5.861, -16.393], [-2.917, 2.954, -16.343], [-0.258, 0.402, -16.206], [2.526, 4.555, -16.161], [-2.076, 5.341, -15.919], [-8.878, 8.187, -15.795], [1.67, 6.959, -15.156], [-5.11, 9.741, -15.129], [-11.18, 8.64, -14.531], [-4.467, 5.678, -14.52], [-2.13, 7.711, -14.471], [0.075, 4.551, -14.147], [-8.494, 10.362, -14.126], [-8.236, 5.848, -14.09], [-2.182, 1.398, -12.334], [-6.418, 8.255, -12.084], [-11.059, 7.681, -11.999], [-8.783, 12.148, -12.021], [-4.512, 6.407, -11.877], [-2.116, 7.622, -11.862], [0.076, 6.064, -11.821], [-8.578, 6.713, -11.637], [-2.237, 2.954, -10.033], [-4.356, 4.618, -9.894], [-6.556, 3.163, -9.81], [-8.675, 4.779, -9.787], [2.129, 3.025, -9.798], [-6.492, 9.407, -9.748], [-8.795, 10.759, -9.761], [-0.065, 4.498, -9.73], [-2.232, 1.554, -7.707], [-4.351, 6.154, -7.672], [-2.196, 7.741, -7.661], [-6.496, 7.761, -7.637], [-0.034, 6.171, -7.639], [4.319, 6.185, -7.639], [-10.936, 7.683, -7.616], [-8.688, 6.237, -7.585], [-6.555, 9.27, -5.463], [-6.555, 3.09, -5.463], [-10.925, 9.27, -5.463], [-2.185, 3.09, -5.463], [-8.74, 4.635, -5.463], [-4.37, 4.635, -5.463], [-8.74, 10.816, -5.463], [0.0, 4.635, -5.463], [-8.74, 6.18, -3.278], [-4.37, 6.18, -3.278], [0.0, 0.0, -3.278], [0.0, 6.18, -3.278], [-6.555, 7.725, -3.278], [-2.185, 7.725, -3.278], [-10.925, 7.725, -3.278], [-2.185, 1.545, -3.278], [-6.555, 9.27, -1.092], [-6.555, 3.09, -1.092], [-10.925, 9.27, -1.092], [-2.185, 3.09, -1.092], [-8.74, 4.635, -1.092], [-4.37, 4.635, -1.092], [-8.74, 10.816, -1.092], [0.0, 4.635, -1.092], [-8.74, 6.18, 1.092], [-4.37, 6.18, 1.092], [0.0, 0.0, 1.092], [0.0, 6.18, 1.092], [-6.555, 7.725, 1.092], [-2.185, 7.725, 1.092], [-10.925, 7.725, 1.092], [-2.185, 1.545, 1.092], [-6.555, 9.27, 3.278], [-6.555, 3.09, 3.278], [2.185, 3.09, 3.278], [-2.185, 3.09, 3.278], [-8.74, 4.635, 3.278], [-4.37, 4.635, 3.278], [-8.74, 10.816, 3.278], [0.0, 4.635, 3.278], [-8.74, 6.18, 5.463], [-4.37, 6.18, 5.463], [0.0, 0.0, 5.463], [0.0, 6.18, 5.463], [-6.555, 7.725, 5.463], [-2.185, 7.725, 5.463], [-10.925, 7.725, 5.463], [-2.185, 1.545, 5.463], [-4.385, 4.604, 7.623], [-2.217, 9.275, 7.615], [-2.156, 3.1, 7.627], [-8.768, 4.622, 7.643], [-10.893, 9.277, 7.638], [0.026, 4.647, 7.659], [-6.595, 9.264, 7.658], [-8.73, 10.86, 7.701], [-2.263, 7.667, 9.738], [-4.479, 6.173, 9.77], [0.005, 6.281, 9.781], [-2.117, 1.523, 9.774], [-8.758, 6.124, 9.847], [-10.871, 7.739, 9.821], [-6.631, 7.726, 9.867], [-13.029, 6.154, 9.976], [-2.151, 3.271, 11.746], [2.284, 3.371, 11.77], [-4.519, 4.533, 11.874], [0.056, 4.779, 11.963], [-2.267, 9.082, 11.966], [-8.78, 4.504, 12.017], [-6.643, 9.232, 12.087], [-8.642, 11.027, 12.349], [-2.535, 7.046, 13.83], [-11.041, 8.446, 14.188], [-2.429, 2.506, 14.249], [-9.053, 5.591, 14.411], [-6.515, 7.639, 14.413], [-4.751, 5.339, 14.418], [0.247, 4.506, 14.666], [-12.524, 6.113, 15.109], [-6.108, 3.115, 15.25], [-2.188, 4.811, 15.746], [-8.842, 7.78, 15.89], [-0.336, 2.304, 16.146], [-6.935, 5.491, 16.195], [-4.19, 9.673, 16.216], [-4.094, 7.198, 16.264], [2.438, 6.441, 16.245], [-8.061, 10.137, 16.358], [-1.426, 7.087, 16.394], [2.455, 3.941, 16.364], [-3.617, 2.231, 16.658], [-10.23, 5.305, 16.68], [-4.401, 4.595, 16.933], [-11.1, 7.61, 17.0], [-6.355, 8.452, 17.176], [0.208, 5.326, 17.206], [-8.684, 12.163, 17.983], [-2.102, 9.123, 17.9], [-1.741, 3.677, 18.036], [-8.277, 6.768, 18.14], [-2.696, 5.975, 18.519], [-9.259, 9.056, 18.542], [-5.898, 5.844, 18.484], [-7.003, 10.437, 18.625], [0.613, 2.775, 18.525], [-0.429, 7.363, 18.627], [-2.085, 1.213, 18.735], [-8.624, 4.291, 18.759], [-4.249, 7.939, 18.867], [2.298, 4.85, 18.921], [-3.978, 3.634, 19.358], [-10.548, 6.715, 19.382], [-0.012, 5.276, 20.061], [-6.555, 8.36, 20.043], [0.192, 0.982, 20.363], [-6.33, 4.088, 20.35], [-8.536, 10.827, 20.67], [-1.978, 7.752, 20.669], [1.801, 3.087, 20.724], [-4.74, 6.199, 20.724], [0.706, 7.69, 20.768], [-5.848, 10.767, 20.762], [-1.314, 2.956, 20.835], [-7.858, 6.032, 20.808], [-2.371, 5.196, 21.086], [-8.918, 8.276, 21.079], [2.466, 5.983, 21.492], [-4.058, 9.071, 21.477], [-4.291, 3.593, 22.164], [-10.846, 6.678, 22.157], [0.557, 4.38, 22.559], [-5.986, 7.482, 22.553], [-0.507, 6.618, 22.836], [-7.053, 9.728, 22.814], [-2.522, 1.878, 22.893], [-9.048, 4.983, 22.871], [-3.608, 6.484, 22.921], [-10.17, 9.56, 22.896], [-6.372, 4.939, 22.972], [0.165, 1.838, 22.988], [-2.005, 8.591, 23.311], [-8.581, 11.69, 23.272], [-1.806, 4.294, 23.604], [-8.34, 7.398, 23.593], [2.166, 5.925, 24.32], [-4.364, 9.037, 24.275]]}}, {"contact_face": "(110)", "contact_strains_percent": [4.7, 3.1], "area_angstrom2": 108.0, "formula": "Al53Mo65Sb52Si42", "electron_barrier_eV": 0.98, "hole_barrier_eV": 0.59, "interface_energy_J_per_m2": 1.55, "rough_electron_barriers_at_the_semiconductors_upper_and_lower_faces_from_the_field_in_its_middle_eV": [0.74, 1.22], "k_mesh": [4, 2, 1], "largest_force_eV_per_angstrom": 0.052, "relaxation_settled": true, "thickest_mixed_layer_angstrom": 0.4, "contact_atoms": 107, "contact_atoms_over_3.6_angstrom_from_the_semiconductors": 69, "structure_from_the_learned_potential": {"lattice_angstrom": [[4.37, 6.18, 0.0], [-13.11, 6.18, 0.0], [-8.497, 0.061, 42.849]], "species": ["Mo", "Mo", "Mo", "Mo", "Mo", "Mo", "Si", "Si", "Si", "Mo", "Mo", "Mo", "Mo", "Mo", "Mo", "Al", "Mo", "Mo", "Si", "Mo", "Si", "Si", "Mo", "Mo", "Si", "Si", "Si", "Al", "Al", "Al", "Al", "Sb", "Sb", "Sb", "Al", "Sb", "Sb", "Al", "Sb", "Sb", "Sb", "Al", "Al", "Sb", "Sb", "Al", "Al", "Al", "Al", "Sb", "Sb", "Al", "Sb", "Sb", "Al", "Sb", "Sb", "Al", "Al", "Al", "Al", "Al", "Al", "Sb", "Sb", "Sb", "Sb", "Al", "Al", "Al", "Al", "Sb", "Sb", "Sb", "Sb", "Al", "Al", "Al", "Al", "Sb", "Sb", "Sb", "Sb", "Al", "Al", "Al", "Al", "Sb", "Sb", "Sb", "Sb", "Al", "Al", "Al", "Al", "Sb", "Sb", "Sb", "Sb", "Al", "Al", "Al", "Al", "Sb", "Sb", "Sb", "Sb", "Sb", "Sb", "Al", "Al", "Sb", "Al", "Al", "Sb", "Al", "Al", "Al", "Sb", "Al", "Sb", "Sb", "Sb", "Sb", "Sb", "Sb", "Sb", "Al", "Al", "Al", "Al", "Si", "Si", "Si", "Si", "Mo", "Si", "Si", "Mo", "Mo", "Mo", "Mo", "Mo", "Mo", "Mo", "Mo", "Mo", "Mo", "Mo", "Si", "Si", "Si", "Mo", "Mo", "Mo", "Mo", "Mo", "Mo", "Si", "Si", "Si", "Si", "Si", "Si", "Mo", "Mo", "Mo", "Mo", "Mo", "Mo", "Si", "Si", "Si", "Mo", "Mo", "Mo", "Mo", "Mo", "Mo", "Mo", "Mo", "Mo", "Si", "Si", "Si", "Mo", "Mo", "Mo", "Si", "Si", "Si", "Mo", "Mo", "Mo", "Mo", "Mo", "Mo", "Si", "Si", "Si", "Mo", "Mo", "Mo", "Mo", "Mo", "Mo", "Si", "Si", "Si", "Si", "Si", "Si"], "cartesian_positions_angstrom": [[-10.083, 6.954, -18.275], [-7.745, 8.651, -18.252], [0.087, 4.925, -18.247], [2.468, 6.61, -18.23], [-4.82, 4.532, -18.223], [-2.803, 9.055, -18.223], [2.587, 3.891, -18.191], [-0.16, 7.791, -18.198], [-7.464, 5.782, -18.115], [-2.257, 6.348, -17.101], [-2.48, 3.115, -17.092], [-5.155, 10.449, -17.081], [-5.341, 7.228, -17.077], [0.647, 2.164, -17.047], [-8.278, 11.253, -17.043], [-9.689, 8.805, -16.209], [-5.245, 2.695, -16.032], [0.544, 6.756, -16.01], [-0.71, 4.361, -15.936], [-8.244, 6.821, -15.929], [-10.827, 6.449, -15.939], [-6.968, 9.104, -15.926], [-6.731, 4.737, -15.912], [2.076, 4.728, -15.898], [-1.226, 0.95, -15.883], [-3.5, 8.516, -15.878], [-4.048, 5.126, -15.872], [-1.749, 6.839, -14.54], [1.192, 2.496, -14.506], [-5.933, 7.042, -14.51], [-2.951, 2.621, -14.504], [-9.032, 4.677, -14.272], [-8.818, 10.778, -14.195], [0.403, 5.04, -13.681], [-8.646, 7.97, -13.619], [-5.257, 4.116, -13.581], [-10.96, 7.781, -12.158], [-0.008, 0.051, -12.036], [-2.151, 1.75, -12.025], [-2.368, 7.594, -11.993], [-6.515, 7.786, -11.978], [-4.547, 6.034, -11.769], [0.004, 6.465, -11.482], [-8.707, 4.907, -10.116], [-8.709, 10.809, -9.894], [-10.892, 9.259, -9.895], [-6.373, 9.437, -9.836], [-2.405, 9.332, -9.794], [-2.162, 3.176, -9.77], [-4.456, 4.503, -9.641], [0.062, 4.632, -9.614], [-8.712, 6.111, -7.74], [-6.581, 7.78, -7.692], [-10.884, 7.712, -7.685], [-8.705, 12.346, -7.674], [-2.236, 7.717, -7.66], [-2.145, 1.545, -7.65], [-4.437, 6.215, -7.593], [0.0, 6.262, -7.544], [-6.555, 9.27, -5.463], [-6.555, 3.09, -5.463], [-10.925, 9.27, -5.463], [-2.185, 3.09, -5.463], [-8.74, 4.635, -5.463], [-4.37, 4.635, -5.463], [-8.74, 10.816, -5.463], [0.0, 4.635, -5.463], [-8.74, 6.18, -3.278], [-4.37, 6.18, -3.278], [0.0, 0.0, -3.278], [0.0, 6.18, -3.278], [-6.555, 7.725, -3.278], [-2.185, 7.725, -3.278], [-10.925, 7.725, -3.278], [-2.185, 1.545, -3.278], [-6.555, 9.27, -1.092], [-6.555, 3.09, -1.092], [-10.925, 9.27, -1.092], [-2.185, 3.09, -1.092], [-8.74, 4.635, -1.092], [-4.37, 4.635, -1.092], [-8.74, 10.816, -1.092], [0.0, 4.635, -1.092], [-8.74, 6.18, 1.092], [-4.37, 6.18, 1.092], [0.0, 0.0, 1.092], [0.0, 6.18, 1.092], [-6.555, 7.725, 1.092], [-2.185, 7.725, 1.092], [-10.925, 7.725, 1.092], [-2.185, 1.545, 1.092], [-6.555, 9.27, 3.278], [-6.555, 3.09, 3.278], [2.185, 3.09, 3.278], [-2.185, 3.09, 3.278], [-8.74, 4.635, 3.278], [-4.37, 4.635, 3.278], [-8.74, 10.816, 3.278], [0.0, 4.635, 3.278], [-8.74, 6.18, 5.463], [-4.37, 6.18, 5.463], [0.0, 0.0, 5.463], [0.0, 6.18, 5.463], [-6.555, 7.725, 5.463], [-2.185, 7.725, 5.463], [-10.925, 7.725, 5.463], [-2.185, 1.545, 5.463], [-8.762, 10.692, 7.516], [-8.674, 4.602, 7.542], [-6.503, 9.304, 7.61], [2.12, 3.064, 7.669], [-4.37, 4.617, 7.691], [-2.158, 3.098, 7.68], [-2.155, 9.227, 7.684], [-0.009, 4.677, 7.715], [-8.714, 6.463, 9.396], [4.262, 6.127, 9.572], [-4.394, 6.199, 9.844], [-6.484, 7.912, 9.875], [-0.018, 6.228, 9.919], [-11.048, 7.646, 9.911], [-2.236, 7.73, 9.926], [-2.178, 1.582, 9.95], [-9.327, 10.418, 11.48], [-8.128, 5.051, 11.565], [-0.008, 4.692, 12.137], [-4.233, 4.766, 12.149], [-7.072, 8.872, 12.383], [-2.847, 8.721, 12.381], [-10.248, 6.89, 12.431], [-1.312, 0.866, 12.43], [-5.329, 7.2, 13.744], [1.149, 2.349, 13.757], [-8.174, 11.364, 13.765], [-1.855, 6.587, 13.766], [2.242, 4.788, 13.794], [-2.361, 2.982, 13.811], [-9.222, 4.412, 13.825], [-6.469, 4.789, 13.832], [-7.946, 6.811, 13.885], [-9.367, 8.93, 13.897], [-4.97, 2.713, 13.901], [0.757, 6.852, 13.906], [-3.661, 5.235, 14.92], [-0.554, 4.384, 14.933], [-3.496, 8.464, 14.937], [-0.714, 1.137, 14.944], [-6.612, 9.338, 14.979], [-10.747, 6.389, 14.987], [1.564, 5.808, 16.023], [-5.762, 3.753, 16.031], [-8.667, 7.864, 16.066], [-6.025, 6.643, 16.096], [1.803, 2.941, 16.1], [-8.937, 10.78, 16.11], [-8.385, 4.984, 16.136], [-1.109, 7.032, 16.131], [-3.116, 2.547, 16.152], [-6.487, 10.968, 17.032], [-0.654, 2.746, 17.005], [-3.571, 6.841, 16.998], [-5.027, 8.903, 17.015], [-12.31, 6.859, 17.022], [-2.114, 4.793, 17.004], [-9.885, 7.02, 18.028], [0.327, 4.969, 18.006], [-2.595, 9.075, 18.013], [-7.452, 8.736, 18.03], [2.742, 6.685, 18.015], [-4.542, 4.61, 18.012], [-7.203, 5.817, 18.131], [-10.119, 9.938, 18.122], [0.072, 7.872, 18.139], [-9.247, 4.37, 19.062], [0.938, 2.323, 19.056], [-1.972, 6.426, 19.06], [-8.085, 11.388, 19.063], [-2.251, 3.148, 19.065], [-5.161, 7.258, 19.058], [-7.947, 6.858, 20.364], [2.255, 4.802, 20.358], [-5.037, 2.742, 20.357], [-10.618, 6.502, 20.363], [-0.413, 4.45, 20.365], [-3.328, 8.554, 20.364], [-9.394, 8.906, 20.364], [0.808, 6.843, 20.364], [-6.484, 4.783, 20.369], [-6.718, 9.256, 20.364], [-0.898, 1.026, 20.368], [-3.811, 5.132, 20.364], [-8.089, 11.391, 21.669], [-2.25, 3.141, 21.67], [-5.163, 7.255, 21.669], [-9.255, 4.371, 21.666], [0.935, 2.327, 21.676], [-1.968, 6.426, 21.669], [-10.122, 9.945, 22.6], [0.056, 7.9, 22.575], [-7.223, 5.83, 22.601], [-7.454, 8.743, 22.696], [2.732, 6.666, 22.717], [-4.541, 4.616, 22.708], [-9.894, 7.02, 22.698], [0.341, 4.963, 22.714], [-2.605, 9.065, 22.71], [-12.316, 6.856, 23.711], [-2.11, 4.782, 23.718], [-5.024, 8.907, 23.717], [-6.494, 10.968, 23.702], [-0.661, 2.732, 23.722], [-3.576, 6.828, 23.737]]}, "structure_relaxed_in_r2scan": {"lattice_angstrom": [[4.37, 6.18, 0.0], [-13.11, 6.18, 0.0], [-8.487, 0.066, 42.854]], "species": ["Mo", "Mo", "Mo", "Mo", "Mo", "Mo", "Si", "Si", "Si", "Mo", "Mo", "Mo", "Mo", "Mo", "Mo", "Al", "Mo", "Mo", "Si", "Mo", "Si", "Si", "Mo", "Mo", "Si", "Si", "Si", "Al", "Al", "Al", "Al", "Sb", "Sb", "Sb", "Al", "Sb", "Sb", "Al", "Sb", "Sb", "Sb", "Al", "Al", "Sb", "Sb", "Al", "Al", "Al", "Al", "Sb", "Sb", "Al", "Sb", "Sb", "Al", "Sb", "Sb", "Al", "Al", "Al", "Al", "Al", "Al", "Sb", "Sb", "Sb", "Sb", "Al", "Al", "Al", "Al", "Sb", "Sb", "Sb", "Sb", "Al", "Al", "Al", "Al", "Sb", "Sb", "Sb", "Sb", "Al", "Al", "Al", "Al", "Sb", "Sb", "Sb", "Sb", "Al", "Al", "Al", "Al", "Sb", "Sb", "Sb", "Sb", "Al", "Al", "Al", "Al", "Sb", "Sb", "Sb", "Sb", "Sb", "Sb", "Al", "Al", "Sb", "Al", "Al", "Sb", "Al", "Al", "Al", "Sb", "Al", "Sb", "Sb", "Sb", "Sb", "Sb", "Sb", "Sb", "Al", "Al", "Al", "Al", "Si", "Si", "Si", "Si", "Mo", "Si", "Si", "Mo", "Mo", "Mo", "Mo", "Mo", "Mo", "Mo", "Mo", "Mo", "Mo", "Mo", "Si", "Si", "Si", "Mo", "Mo", "Mo", "Mo", "Mo", "Mo", "Si", "Si", "Si", "Si", "Si", "Si", "Mo", "Mo", "Mo", "Mo", "Mo", "Mo", "Si", "Si", "Si", "Mo", "Mo", "Mo", "Mo", "Mo", "Mo", "Mo", "Mo", "Mo", "Si", "Si", "Si", "Mo", "Mo", "Mo", "Si", "Si", "Si", "Mo", "Mo", "Mo", "Mo", "Mo", "Mo", "Si", "Si", "Si", "Mo", "Mo", "Mo", "Mo", "Mo", "Mo", "Si", "Si", "Si", "Si", "Si", "Si"], "cartesian_positions_angstrom": [[-10.091, 6.904, -18.283], [-7.756, 8.653, -18.264], [0.051, 4.931, -18.251], [2.469, 6.63, -18.246], [-4.858, 4.52, -18.237], [-2.826, 9.046, -18.236], [2.538, 3.934, -18.181], [-0.169, 7.778, -18.157], [-7.496, 5.756, -18.095], [-2.304, 6.326, -17.064], [-2.48, 3.124, -17.077], [-5.207, 10.406, -17.074], [-5.331, 7.205, -17.104], [0.617, 2.16, -17.043], [-8.293, 11.232, -17.068], [-9.722, 8.765, -16.264], [-5.27, 2.67, -16.003], [0.549, 6.744, -16.0], [-0.71, 4.36, -15.923], [-8.221, 6.826, -15.917], [-10.842, 6.45, -15.943], [-7.029, 9.114, -15.931], [-6.763, 4.724, -15.88], [2.135, 4.748, -15.89], [-1.258, 0.991, -15.897], [-3.511, 8.484, -15.876], [-4.063, 5.07, -15.867], [-1.785, 6.836, -14.546], [1.24, 2.523, -14.526], [-5.896, 7.048, -14.542], [-2.972, 2.671, -14.517], [-9.066, 4.674, -14.306], [-8.777, 10.716, -14.184], [0.352, 5.007, -13.686], [-8.625, 7.909, -13.601], [-5.272, 4.182, -13.564], [-10.946, 7.775, -12.156], [-0.003, 0.059, -12.068], [-2.146, 1.764, -12.047], [-2.328, 7.588, -11.962], [-6.458, 7.805, -11.984], [-4.511, 6.056, -11.7], [0.046, 6.473, -11.48], [-8.693, 4.935, -10.11], [-8.705, 10.83, -9.9], [-10.874, 9.259, -9.891], [-6.36, 9.473, -9.834], [-2.405, 9.336, -9.788], [-2.15, 3.163, -9.77], [-4.448, 4.486, -9.618], [0.073, 4.624, -9.63], [-8.703, 6.118, -7.729], [-6.579, 7.792, -7.698], [-10.878, 7.714, -7.677], [-8.699, 12.346, -7.674], [-2.227, 7.717, -7.651], [-2.139, 1.542, -7.641], [-4.43, 6.219, -7.589], [0.007, 6.249, -7.557], [-6.555, 9.27, -5.463], [-6.555, 3.09, -5.463], [-10.925, 9.27, -5.463], [-2.185, 3.09, -5.463], [-8.74, 4.635, -5.463], [-4.37, 4.635, -5.463], [-8.74, 10.816, -5.463], [0.0, 4.635, -5.463], [-8.74, 6.18, -3.278], [-4.37, 6.18, -3.278], [0.0, 0.0, -3.278], [0.0, 6.18, -3.278], [-6.555, 7.725, -3.278], [-2.185, 7.725, -3.278], [-10.925, 7.725, -3.278], [-2.185, 1.545, -3.278], [-6.555, 9.27, -1.092], [-6.555, 3.09, -1.092], [-10.925, 9.27, -1.092], [-2.185, 3.09, -1.092], [-8.74, 4.635, -1.092], [-4.37, 4.635, -1.092], [-8.74, 10.816, -1.092], [0.0, 4.635, -1.092], [-8.74, 6.18, 1.092], [-4.37, 6.18, 1.092], [0.0, 0.0, 1.092], [0.0, 6.18, 1.092], [-6.555, 7.725, 1.092], [-2.185, 7.725, 1.092], [-10.925, 7.725, 1.092], [-2.185, 1.545, 1.092], [-6.555, 9.27, 3.278], [-6.555, 3.09, 3.278], [2.185, 3.09, 3.278], [-2.185, 3.09, 3.278], [-8.74, 4.635, 3.278], [-4.37, 4.635, 3.278], [-8.74, 10.816, 3.278], [0.0, 4.635, 3.278], [-8.74, 6.18, 5.463], [-4.37, 6.18, 5.463], [0.0, 0.0, 5.463], [0.0, 6.18, 5.463], [-6.555, 7.725, 5.463], [-2.185, 7.725, 5.463], [-10.925, 7.725, 5.463], [-2.185, 1.545, 5.463], [-8.762, 10.703, 7.519], [-8.668, 4.619, 7.549], [-6.5, 9.318, 7.608], [2.122, 3.065, 7.674], [-4.376, 4.621, 7.683], [-2.149, 3.111, 7.676], [-2.158, 9.224, 7.684], [-0.0, 4.693, 7.714], [-8.645, 6.476, 9.407], [4.317, 6.151, 9.562], [-4.418, 6.206, 9.838], [-6.472, 7.964, 9.888], [0.002, 6.248, 9.934], [-10.986, 7.646, 9.888], [-2.244, 7.728, 9.926], [-2.138, 1.582, 9.929], [-9.338, 10.446, 11.458], [-8.188, 4.986, 11.556], [0.016, 4.687, 12.166], [-4.226, 4.775, 12.176], [-7.076, 8.911, 12.417], [-2.858, 8.69, 12.395], [-10.294, 6.866, 12.465], [-1.317, 0.874, 12.451], [-5.36, 7.214, 13.771], [1.136, 2.35, 13.78], [-8.182, 11.31, 13.781], [-1.82, 6.59, 13.83], [2.246, 4.782, 13.772], [-2.402, 2.968, 13.86], [-9.231, 4.45, 13.839], [-6.475, 4.793, 13.795], [-7.943, 6.814, 13.873], [-9.4, 8.903, 13.883], [-4.986, 2.71, 13.867], [0.777, 6.847, 13.909], [-3.641, 5.25, 14.906], [-0.598, 4.346, 14.922], [-3.517, 8.441, 14.936], [-0.714, 1.142, 14.949], [-6.599, 9.351, 14.977], [-10.783, 6.362, 14.976], [1.57, 5.767, 16.008], [-5.771, 3.761, 15.996], [-8.679, 7.866, 16.04], [-6.027, 6.646, 16.127], [1.782, 2.927, 16.134], [-8.958, 10.776, 16.144], [-8.379, 4.979, 16.16], [-1.109, 7.033, 16.169], [-3.147, 2.538, 16.18], [-6.491, 10.96, 17.018], [-0.669, 2.735, 16.994], [-3.584, 6.838, 16.984], [-5.027, 8.902, 17.006], [-12.32, 6.849, 17.013], [-2.122, 4.785, 16.988], [-9.887, 7.025, 18.034], [0.323, 4.95, 18.012], [-2.589, 9.072, 18.02], [-7.466, 8.722, 18.035], [2.717, 6.68, 18.021], [-4.575, 4.619, 18.014], [-7.214, 5.828, 18.152], [-10.132, 9.932, 18.143], [0.062, 7.868, 18.171], [-9.29, 4.357, 19.069], [0.89, 2.29, 19.068], [-2.023, 6.402, 19.058], [-8.058, 11.397, 19.063], [-2.22, 3.169, 19.059], [-5.138, 7.283, 19.062], [-7.944, 6.849, 20.377], [2.247, 4.788, 20.358], [-5.041, 2.734, 20.368], [-10.598, 6.511, 20.374], [-0.4, 4.47, 20.373], [-3.306, 8.575, 20.374], [-9.408, 8.902, 20.367], [0.793, 6.848, 20.374], [-6.5, 4.788, 20.369], [-6.757, 9.244, 20.37], [-0.934, 0.99, 20.372], [-3.85, 5.113, 20.367], [-8.081, 11.401, 21.685], [-2.227, 3.144, 21.672], [-5.147, 7.287, 21.679], [-9.289, 4.363, 21.677], [0.912, 2.301, 21.674], [-2.007, 6.409, 21.674], [-10.129, 9.934, 22.591], [0.04, 7.913, 22.584], [-7.208, 5.805, 22.611], [-7.474, 8.72, 22.699], [2.696, 6.67, 22.719], [-4.565, 4.624, 22.716], [-9.888, 7.022, 22.715], [0.365, 4.952, 22.706], [-2.589, 9.067, 22.724], [-12.316, 6.848, 23.73], [-2.119, 4.772, 23.712], [-5.026, 8.913, 23.733], [-6.516, 10.96, 23.731], [-0.658, 2.724, 23.729], [-3.576, 6.821, 23.758]]}}], "notes_on_the_results": {"notes": ["the search could add or remove atoms at the chemical potentials given, as if from a reservoir, and the interface energy includes what that gained; had the two crystals been their only source, with pure elements left over, the same cells would give 1.49 J/m², or less if those elements reacted in turn"]}, "run_times": ["structure search with the learned potential PET-MAD, 2 runs (209 to 212 atoms): 1,514 to 1,648 s each on 16 vCPUs (AMD EPYC).", "r²SCAN relaxation in our DFT code, 2 runs (209 to 212 atoms): 169 to 206 s each on 60 vCPUs (AMD EPYC, Intel Xeon).", "r²SCAN single point in our DFT code (209 atoms): 677 s on 60 vCPUs (Intel Xeon).", "r²SCAN single point in our DFT code (212 atoms): 216 s on 60 vCPUs (AMD EPYC)."]}